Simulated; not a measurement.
{"material": "TiSi₂ on CdSe(0001)", "family": "semiconductors under one contact", "design": {"semiconductor": "CdSe", "face": "(0001)", "contact": "TiSi2"}, "name": "TiSi₂ on CdSe(0001)", "semiconductor": "CdSe", "semiconductor_face": "(0001)", "contact": "TiSi2", "contact_structure": "C54", "contact_space_group": "Fddd", "spin": "none, so any magnetic order is left out", "terminating_element": null, "segregated_element": null, "method": "Periodic cells of alternating semiconductor and contact, each with two interfaces and its own orientation of the contact, which takes the strain. The learned potential PET-MAD chose each cell's endings and arrangement. Our DFT code then relaxed all but the semiconductor's middle in r²SCAN (PAW, 480 eV). A barrier joins r²SCAN's Fermi level to the bulk's HSE06 band edges through the electrostatic potential in that middle, with spin–orbit coupling in the valence edge. It is the named face's, and the interface energy is the mean of that face's and the opposite one's. The interface energy is against the bulk semiconductor and the strained contact, whose strain energy is the learned potential's, at the chemical potentials given, which are in the middle of any range that is left free, and against the pure element for any added atoms. That with no reservoir has each cell at the potentials that favour it least, of those that the two crystals allow. A relaxation has settled once its forces are under 0.12 eV/Å and the next step promises under 0.03 eV, or once they are under 0.35 eV/Å and two steps have gained under 0.03 eV.", "check_against_measurements": {"summary": "The calculated electron barriers were compared with 84 published values, for cleanly laid metals and a few silicides on 16 semiconductors, and their difference between two semiconductors under one contact was 0.42 eV off (root mean square), or 0.38 eV without two partly finished cases. Diamond, SiC, GaN and ZnO were then set aside, as their barriers had been 0.6 to 1.2 eV off in separate checks of changing the contact, and on the other eleven it was 0.30 eV off, against 0.58 eV for predicting none, with barriers that were 0.16 eV too low on average, and nearly 0.4 eV on ZnS, ZnTe and CdTe. The difference between two contacts on one III–V crystal was worse than predicting none, and so was that between two nitrides or other such compounds on Si or Ge. On Ge, counting a later comparison, six of the seven contacts that were calculated under 0.35 eV measure 0.49 to 0.60. The ordered alloys, InAs, GaSb, AlSb, AlP, BP, BAs, BeTe, CdSe, the polar faces of CdS, compound contacts on any of these but Si and Ge, hole barriers, interface energies and the effect of changing the face are unchecked.", "properties": {"electron barrier": {"bar": "missed, with an error in a change of 0.42 eV, against a bar of 0.40 and 1.50 for predicting no change, once two partly finished cases are counted", "least_change_taken_as_resolved": "0.45 eV"}}, "failed": {"a barrier's change between two contacts on one III–V crystal": "an error in a change of 0.22 eV, against a bar of 0.40 and 0.17 for predicting no change", "a barrier's change between two nitrides or other such compounds on Si or Ge": "an error in a change of 0.36 eV, against a bar of 0.40 and 0.26 for predicting no change"}}, "notes": ["with one cell, the barrier is that of the arrangement found, and another search could give a different one", "on this polar face the barrier is rough, as the potential's slope in the semiconductor's middle is followed in a straight line to the face", "every interface is clean and at 0 K; the search lets the outer 3 to 4 Å of each crystal mix, which for a reactive metal can take up most or all of the contact, as that may be only 11 Å thick", "the search is short and can miss the lowest arrangement, and the barriers have no image lowering or band bending", "the k-mesh is shifted to leave out the zone's centre, so states at a band's very edge aren't sampled; a negative barrier means that the Fermi level lies in the band, and its size is rough", "VASP supplied the band edges' small steps from the k-mesh to the true extrema, and the spin–orbit shift", "the search could add or remove outer atoms, so the element that meets the contact needn't be the one that usually ends this face"], "caution": "Some of these results are doubtful; see the notes after them.", "electron_barrier_eV": -0.18, "hole_barrier_eV": 1.6, "hse06_band_gap_eV": 1.41, "interface_energy_J_per_m2": 0.72, "interface_energy_with_no_reservoir_J_per_m2": 1.76, "values_are": "means over the cells", "cells_without_a_result": 0, "barrier_standard_error_eV": 0.14, "barrier_standard_error_is": "from the 0.14 eV by which such a contact's cells usually scatter", "chemical_potentials_against_the_elements_eV": {"Cd": -0.76, "Se": -0.76, "Ti": -0.79, "Si": -0.4}, "cells": [{"contact_face": "(010)", "contact_strains_percent": [5.0, 2.0], "area_angstrom2": 65.4, "formula": "Cd27Se34Si36Ti22", "electron_barrier_eV": -0.18, "hole_barrier_eV": 1.6, "interface_energy_J_per_m2": 0.72, "rough_electron_barrier_at_the_opposite_face_eV": 0.42, "k_mesh": [4, 4, 1], "largest_force_eV_per_angstrom": 0.083, "relaxation_settled": true, "thickest_mixed_layer_angstrom": 0.4, "contact_atoms": 58, "contact_atoms_over_3.6_angstrom_from_the_semiconductors": 36, "structure_from_the_learned_potential": {"lattice_angstrom": [[8.692, 0.0, 0.0], [-4.346, 7.528, 0.0], [-1.206, -3.634, 40.693]], "species": ["Si", "Si", "Si", "Ti", "Ti", "Ti", "Si", "Si", "Si", "Si", "Si", "Si", "Ti", "Ti", "Ti", "Se", "Se", "Se", "Se", "Se", "Cd", "Cd", "Cd", "Se", "Se", "Se", "Se", "Cd", "Cd", "Cd", "Cd", "Se", "Se", "Se", "Se", "Cd", "Cd", "Cd", "Cd", "Se", "Se", "Se", "Se", "Cd", "Cd", "Cd", "Cd", "Se", "Se", "Se", "Se", "Cd", "Cd", "Cd", "Cd", "Se", "Se", "Se", "Se", "Cd", "Cd", "Cd", "Cd", "Se", "Se", "Se", "Se", "Cd", "Cd", "Cd", "Cd", "Se", "Se", "Se", "Se", "Ti", "Se", "Ti", "Ti", "Ti", "Si", "Si", "Si", "Si", "Si", "Si", "Ti", "Ti", "Ti", "Si", "Si", "Si", "Si", "Si", "Si", "Ti", "Ti", "Ti", "Si", "Si", "Si", "Si", "Si", "Si", "Ti", "Ti", "Ti", "Si", "Si", "Si", "Si", "Si", "Si", "Ti", "Ti", "Ti", "Si", "Si", "Si"], "cartesian_positions_angstrom": [[4.119, 5.289, -17.576], [-0.198, 2.73, -17.535], [4.146, 0.248, -17.502], [6.301, 4.013, -16.802], [1.94, 6.54, -16.739], [1.992, 1.469, -16.653], [8.488, 0.282, -16.06], [-0.249, 5.206, -16.054], [4.159, 2.807, -15.951], [1.952, 3.997, -15.667], [-2.391, 6.422, -15.571], [6.316, 1.625, -15.549], [4.012, 5.339, -14.843], [4.126, 0.195, -14.771], [-0.124, 2.752, -14.741], [1.941, 6.475, -14.165], [2.031, 1.417, -13.516], [6.829, 1.701, -13.043], [-0.153, 4.673, -12.959], [4.441, 4.967, -12.435], [0.154, 0.113, -11.982], [2.096, 3.692, -11.883], [-2.086, 3.845, -11.428], [0.011, 0.02, -9.356], [2.194, 3.75, -9.273], [0.009, 7.499, -9.614], [6.475, 3.776, -8.91], [2.062, 6.347, -8.451], [4.285, 2.28, -8.408], [-2.05, 6.432, -8.412], [0.041, 2.492, -8.399], [2.173, 6.273, -5.757], [4.346, 2.509, -5.757], [-2.173, 6.273, -5.757], [0.0, 2.509, -5.757], [0.0, 0.0, -4.877], [6.519, 3.764, -4.877], [0.0, 7.528, -4.877], [2.173, 3.764, -4.877], [0.0, 0.0, -2.212], [6.519, 3.764, -2.212], [0.0, 7.528, -2.212], [2.173, 3.764, -2.212], [2.173, 6.273, -1.332], [4.346, 2.509, -1.332], [-2.173, 6.273, -1.332], [0.0, 2.509, -1.332], [2.173, 6.273, 1.332], [4.346, 2.509, 1.332], [-2.173, 6.273, 1.332], [0.0, 2.509, 1.332], [0.0, 0.0, 2.212], [6.519, 3.764, 2.212], [0.0, 7.528, 2.212], [2.173, 3.764, 2.212], [0.0, 0.0, 4.877], [6.519, 3.764, 4.877], [0.0, 7.528, 4.877], [2.173, 3.764, 4.877], [2.173, 6.273, 5.757], [4.346, 2.509, 5.757], [-2.173, 6.273, 5.757], [0.0, 2.509, 5.757], [2.219, 6.356, 8.488], [4.353, 2.426, 8.363], [-2.32, 6.243, 8.487], [0.081, 2.518, 8.428], [-2.153, 3.706, 9.13], [2.261, 3.833, 9.142], [4.255, -0.078, 9.22], [-0.036, 0.104, 9.59], [6.38, 2.339, 11.522], [2.592, 3.111, 11.709], [-0.07, 6.807, 11.838], [0.418, 0.714, 12.239], [4.362, 1.622, 12.638], [5.151, 5.29, 13.033], [7.318, 1.627, 13.76], [-1.551, 6.583, 13.805], [3.071, 4.205, 13.825], [0.75, 0.462, 14.678], [0.77, 5.379, 14.591], [5.188, 2.875, 14.682], [2.928, 1.62, 14.928], [-1.355, 4.078, 14.996], [2.898, 6.725, 15.004], [5.104, 5.413, 15.708], [5.089, 0.353, 15.766], [0.784, 2.892, 15.801], [-1.431, 6.632, 16.536], [7.281, 1.627, 16.542], [2.961, 4.155, 16.549], [0.747, 0.374, 17.196], [5.125, 2.872, 17.138], [0.754, 5.398, 17.067], [2.935, 1.633, 17.748], [-1.411, 4.14, 17.809], [2.93, 6.649, 17.798], [0.763, 2.886, 18.524], [5.108, 5.393, 18.53], [5.101, 0.378, 18.513], [7.277, 1.634, 19.137], [2.938, 4.135, 19.138], [-1.419, 6.656, 19.148], [5.113, 2.889, 19.869], [0.756, 5.394, 19.834], [0.753, 0.377, 19.861], [-1.41, 4.15, 20.572], [2.928, 6.64, 20.559], [2.934, 1.631, 20.535], [0.76, 2.88, 21.167], [5.115, 5.401, 21.196], [5.103, 0.375, 21.164], [2.933, 4.149, 21.884], [-1.403, 6.649, 21.926], [7.273, 1.63, 21.872], [0.768, 5.392, 22.556], [0.751, 0.368, 22.566], [5.104, 2.898, 22.636]]}, "structure_relaxed_in_r2scan": {"lattice_angstrom": [[8.692, 0.0, 0.0], [-4.346, 7.528, 0.0], [-1.24, -3.642, 40.754]], "species": ["Si", "Si", "Si", "Ti", "Ti", "Ti", "Si", "Si", "Si", "Si", "Si", "Si", "Ti", "Ti", "Ti", "Se", "Se", "Se", "Se", "Se", "Cd", "Cd", "Cd", "Se", "Se", "Se", "Se", "Cd", "Cd", "Cd", "Cd", "Se", "Se", "Se", "Se", "Cd", "Cd", "Cd", "Cd", "Se", "Se", "Se", "Se", "Cd", "Cd", "Cd", "Cd", "Se", "Se", "Se", "Se", "Cd", "Cd", "Cd", "Cd", "Se", "Se", "Se", "Se", "Cd", "Cd", "Cd", "Cd", "Se", "Se", "Se", "Se", "Cd", "Cd", "Cd", "Cd", "Se", "Se", "Se", "Se", "Ti", "Se", "Ti", "Ti", "Ti", "Si", "Si", "Si", "Si", "Si", "Si", "Ti", "Ti", "Ti", "Si", "Si", "Si", "Si", "Si", "Si", "Ti", "Ti", "Ti", "Si", "Si", "Si", "Si", "Si", "Si", "Ti", "Ti", "Ti", "Si", "Si", "Si", "Si", "Si", "Si", "Ti", "Ti", "Ti", "Si", "Si", "Si"], "cartesian_positions_angstrom": [[4.136, 5.294, -17.561], [-0.165, 2.745, -17.518], [4.151, 0.252, -17.498], [6.317, 4.012, -16.822], [1.951, 6.542, -16.768], [2.017, 1.478, -16.653], [8.502, 0.292, -16.114], [-0.24, 5.204, -16.119], [4.172, 2.813, -15.954], [1.936, 4.018, -15.588], [-2.348, 6.401, -15.505], [6.346, 1.66, -15.536], [4.048, 5.333, -14.828], [4.161, 0.184, -14.76], [-0.137, 2.791, -14.69], [1.965, 6.435, -14.196], [2.033, 1.409, -13.515], [6.763, 1.677, -13.029], [-0.196, 4.742, -12.912], [4.41, 4.947, -12.405], [0.145, 0.093, -12.033], [2.057, 3.689, -11.926], [-2.102, 3.845, -11.424], [0.008, 0.016, -9.374], [2.179, 3.742, -9.288], [0.006, 7.499, -9.596], [6.467, 3.766, -8.892], [2.068, 6.337, -8.464], [4.269, 2.292, -8.42], [-2.065, 6.42, -8.428], [0.036, 2.48, -8.408], [2.173, 6.273, -5.757], [4.346, 2.509, -5.757], [-2.173, 6.273, -5.757], [0.0, 2.509, -5.757], [0.0, 0.0, -4.877], [6.519, 3.764, -4.877], [0.0, 7.528, -4.877], [2.173, 3.764, -4.877], [0.0, 0.0, -2.212], [6.519, 3.764, -2.212], [0.0, 7.528, -2.212], [2.173, 3.764, -2.212], [2.173, 6.273, -1.332], [4.346, 2.509, -1.332], [-2.173, 6.273, -1.332], [0.0, 2.509, -1.332], [2.173, 6.273, 1.332], [4.346, 2.509, 1.332], [-2.173, 6.273, 1.332], [0.0, 2.509, 1.332], [0.0, 0.0, 2.212], [6.519, 3.764, 2.212], [0.0, 7.528, 2.212], [2.173, 3.764, 2.212], [0.0, 0.0, 4.877], [6.519, 3.764, 4.877], [0.0, 7.528, 4.877], [2.173, 3.764, 4.877], [2.173, 6.273, 5.757], [4.346, 2.509, 5.757], [-2.173, 6.273, 5.757], [0.0, 2.509, 5.757], [2.205, 6.373, 8.465], [4.346, 2.429, 8.346], [-2.338, 6.241, 8.476], [0.073, 2.531, 8.405], [-2.166, 3.708, 9.179], [2.255, 3.845, 9.129], [4.236, -0.068, 9.245], [-0.053, 0.122, 9.583], [6.427, 2.227, 11.468], [2.577, 3.154, 11.685], [-0.077, 6.818, 11.846], [0.496, 0.636, 12.252], [4.339, 1.652, 12.59], [5.159, 5.257, 13.019], [7.355, 1.635, 13.748], [-1.58, 6.614, 13.818], [3.088, 4.199, 13.818], [0.772, 0.506, 14.676], [0.752, 5.364, 14.532], [5.224, 2.863, 14.631], [2.941, 1.628, 14.916], [-1.358, 4.079, 15.031], [2.911, 6.735, 15.039], [5.105, 5.415, 15.683], [5.093, 0.353, 15.708], [0.792, 2.904, 15.778], [-1.426, 6.66, 16.532], [7.282, 1.638, 16.498], [2.966, 4.146, 16.543], [0.745, 0.375, 17.19], [5.112, 2.878, 17.114], [0.761, 5.407, 17.028], [2.938, 1.638, 17.763], [-1.418, 4.14, 17.824], [2.922, 6.656, 17.828], [0.762, 2.887, 18.519], [5.105, 5.394, 18.513], [5.104, 0.395, 18.499], [7.273, 1.635, 19.164], [2.942, 4.122, 19.176], [-1.421, 6.661, 19.167], [5.128, 2.884, 19.881], [0.766, 5.396, 19.839], [0.744, 0.38, 19.865], [-1.4, 4.152, 20.571], [2.929, 6.632, 20.576], [2.935, 1.636, 20.546], [0.754, 2.871, 21.202], [5.116, 5.402, 21.233], [5.103, 0.378, 21.2], [2.934, 4.15, 21.923], [-1.41, 6.662, 21.983], [7.265, 1.631, 21.914], [0.756, 5.376, 22.599], [0.747, 0.377, 22.629], [5.096, 2.902, 22.693]]}}], "notes_on_the_results": {"notes": ["in cell 1 the two interfaces together are rich in the semiconductor's anions, as the search could choose among a face's endings and add atoms; a real contact with fewer to draw on could have another barrier", "at electron barriers under 0.16 eV the Fermi level is inside r²SCAN's own conduction band, whose electrons may hold the barrier up", "the search could add or remove atoms at the chemical potentials given, as if from a reservoir, and the interface energy includes what that gained; had the two crystals been their only source, with pure elements left over, the same cells would give 1.76 J/m², or less if those elements reacted in turn", "the calculated gap is 0.2 to 0.4 eV narrower than the measured one"]}, "run_times": ["structure search with the learned potential PET-MAD, 2 runs (119 to 125 atoms): 677 to 689 s each on 16 vCPUs (AMD EPYC).", "r²SCAN relaxation in our DFT code (119 atoms): 266 s on 16 vCPUs (Intel Xeon).", "r²SCAN single point in our DFT code (119 atoms): 588 s on 16 vCPUs (AMD EPYC)."]}